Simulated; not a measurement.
{"formula": "Mo7Cr", "space_group": "R-3m", "property": "orbital make-up of the electronic states", "method": {"name": "r²SCAN, with Löwdin's projections of the states", "program": "our DFT code", "known_error": "In our tests on 61 crystals, our DFT code and VASP agreed within 0.05 eV on a centre and 1 point on a share nine times in ten, but another choice of orbitals often changes a share by 10 to 60% of itself, and typically moves a centre by 0.1 eV, or by 0.3 for an early metal's d and 0.7 for a metal's p."}, "notes": ["Our DFT code projects the states on free atoms' orbitals, made orthogonal by Löwdin's method, and our own script averages over energy, so counts and shares are approximate.", "A shell's centre is the mean energy of the middle 80% of its filled states, over all its element's atoms, and its marks are the means around their 10% and 90% points. Its count includes its share of the bonds, so a formally empty shell has one too.", "Energies are from the Fermi level, and states are counted down to −17 eV. A shell may have gaps between its marks, so its centre is a mean and needn't be a level. Weight in a distant band can pull a mark far out, and the centre too.", "Densities of states are of both spins, and are converged to about 5%, except beside narrow peaks and in dips. Those at the Fermi level are averaged over about 0.1 eV, so beside a steep edge they take in its tail.", "The rest of the states lies in shells that aren't named, such as most elements' outer s, or in no orbital, as between the atoms. Most metals' empty p shells aren't projected on, so their neighbours' counts and shares take in part of that weight.", "The remaining notes are on the crystal's structure and ground state.", "r²SCAN puts the magnetic metals Cr, Fe and Co too low in energy beside many of their compounds, so one that has been made can seem unstable, most of all where that element is among its competing phases.", "r²SCAN can give a metal moments that are too large, or that the real one lacks, and can choose the wrong order."], "structure": {"cell": {"a": 8.844, "c": 10.837}, "sites": [["Mo", "6c", 0, 0, 0.125], ["Mo", "18h", 0.1665, 0.8335, 0.4582], ["Mo", "18h", 0.1661, 0.8339, 0.7083], ["Cr", "6c", 0, 0, 0.3764]], "relaxed_in": "r²SCAN", "starting_structure": "a calculated one from the Alexandria database"}, "values": {"filled_shells": {"Mo 4d": {"electrons_per_atom": 5.2, "centre_eV": -2.92, "lower_mark_eV": -4.7, "upper_mark_eV": -1.1}, "Cr 3d": {"electrons_per_atom": 5.0, "centre_eV": -2.31, "lower_mark_eV": -4.1, "upper_mark_eV": -0.8}}, "states_at_the_fermi_level_per_eV_per_atom": 0.41, "mean_states_per_eV_per_atom_in_ranges_from_the_fermi_level": {"−1.5 to 0 eV": 0.69, "−0.3 to 0 eV": 0.49, "0 to 0.3 eV": 0.53, "0 to 1.5 eV": 0.97}, "shares_at_the_fermi_level_percent": {"Mo 4d": 68, "Cr 3d": 16, "the rest": 16}, "states_at_the_fermi_level_per_eV_per_atom_of_its_element": {"Mo 4d": 0.32, "Cr 3d": 0.53}}, "ground_state": {"method": "r²SCAN", "program": "our DFT code", "energy_above_hull_meV_per_atom": 63, "magnetic_order": "antiferromagnetic"}, "notes_on_the_results": {"notes": ["Within 1.5 eV of the Fermi level the density of states, per eV and atom and averaged over about 0.1 eV, is highest (1.37) at the lower end of that range. Within 1.5 eV of the Fermi level it is lowest (0.38) at −0.05 eV."]}, "run_times": {"this_property": ["Our DFT code, r²SCAN single point with density of states (16 atoms, 6×6×6 k-mesh, 11×11×11 k-mesh for the density of states, spin-polarised): 2.6 min on 16 vCPUs (AMD EPYC)."]}}